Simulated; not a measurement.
{"formula": "SrCa2Pd9", "space_group": "R-3m", "property": "electric field gradients and quadrupole couplings", "method": {"name": "r²SCAN", "program": "our DFT code", "known_error": "In our tests on 74 crystals, 83 quadrupole couplings of various elements lay typically 10% from the measured ones, and within 25% four times in five, though small ones can be far off."}, "notes": ["The gradients are for atoms at rest. Vzz is the tensor's principal value of largest size. A coupling is the size of eQVzz/h, for the isotope's tabulated quadrupole moment Q (Stone, IAEA, INDC(NDS)-0833, 2021). A site's number counts its element's sites in the structure's order."], "caution": "Some of these results are doubtful; see the notes after them.", "values": {"sites": {"Sr": {"Vzz_1e21_V_per_m2": 6.06, "asymmetry": 0.0, "isotope": "87Sr", "quadrupole_coupling_size_MHz": 44.7, "highest_NQR_line_MHz": 7.45}, "Ca": {"Vzz_1e21_V_per_m2": 0.57, "asymmetry": 0.0, "Vzz_axis": "along c", "isotope": "43Ca", "quadrupole_coupling_size_MHz": 0.561, "highest_NQR_line_MHz": 0.12}, "Pd1": {"Vzz_1e21_V_per_m2": -7.01, "asymmetry": 0.0, "isotope": "105Pd", "quadrupole_coupling_size_MHz": 112, "highest_NQR_line_MHz": 33.5}, "Pd2": {"Vzz_1e21_V_per_m2": -4.38, "asymmetry": 0.0, "isotope": "105Pd", "quadrupole_coupling_size_MHz": 69.9, "highest_NQR_line_MHz": 21.0}, "Pd3": {"Vzz_1e21_V_per_m2": -6.36, "asymmetry": 0.73, "isotope": "105Pd", "quadrupole_coupling_size_MHz": 101, "highest_NQR_line_MHz": 28.1}}}, "structure": {"cell": {"a": 5.391, "c": 26.602}, "sites": [["Sr", "3a", 0, 0, 0], ["Ca", "6c", 0, 0, 0.1406], ["Pd", "3b", 0, 0, 0.5], ["Pd", "6c", 0, 0, 0.3327], ["Pd", "18h", 0.1655, 0.8345, 0.2483]], "relaxed_in": "r²SCAN", "starting_structure": "a calculated one from the Open Quantum Materials Database"}, "ground_state": {"method": "r²SCAN", "program": "our DFT code", "energy_above_hull_meV_per_atom": 0, "magnetic_order": "none"}, "notes_on_the_results": {"notes": ["The gradient at Pd1, Pd2 and Pd3 is what is left of large parts that cancel. In our repeats of gradients over 0.3 × 10²¹ V/m² that passed our other checks, our DFT code's and VASP's sizes differed by over a quarter at 3 of 36 sites of Pd and 12 of 55 of Pt.", "At Sr, Pd1, Pd2 and Pd3, a coarser mesh of k-points may change the gradient by up to a quarter, or by 0.04 × 10²¹ V/m² where it is small."]}, "run_times": {"this_property": ["Our DFT code, r²SCAN single point with electric field gradients (12 atoms, 864 k-points): 22 s on 16 vCPUs (AMD EPYC).", "Our DFT code, r²SCAN single point with electric field gradients (12 atoms, 500 k-points): 25 s on 4 vCPUs (AMD EPYC).", "Together these used 7.5 vCPU-minutes."]}}